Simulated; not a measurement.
{"formula": "Ca5MnP4", "space_group": "Cm", "property": "magnetic ordering temperature, exchange couplings and magnons", "method": {"name": "r²SCAN linear response, with a classical Monte Carlo", "program": "The DFT code and UppASD 6.0.2"}, "notes": ["The spins are turned slightly, with all the electrons free to relax, and the energy is mapped on E = −Σ J e·e over pairs of unit vectors, so a positive J favours parallel spins.", "The Curie–Weiss temperature is much rougher than an ordering temperature, and can have the wrong sign where couplings compete.", "A coupling's neighbours are the number of such pairs that an atom of its first site has, on average.", "With the same couplings, quantum spins S would have mean-field and Curie–Weiss temperatures (S + 1)/S times as large as these classical ones.", "The remaining notes are on the crystal's structure and ground state.", "r²SCAN can choose the wrong magnetic order, or give one to a crystal that really has none."], "caution": "Some of these results are doubtful; see the notes after them.", "values": {"neel_temperature_K": 27, "mean_field_temperature_K": 306, "curie_weiss_temperature_K": -304, "model_keeps_the_order": true, "magnon_bandwidth_meV": 33, "fastest_magnon_speed_km_per_s": 21, "mean_spins_with_what_they_induce_μB": {"Mn": 4.83}, "chief_couplings": [{"pair": "Mn–Mn", "distance_Å": 4.07, "neighbours": 2, "spins": "opposed", "J_meV": -38.8}, {"pair": "Mn–Mn", "distance_Å": 8.15, "neighbours": 2, "spins": "parallel", "J_meV": 0.49}, {"pair": "Mn–Mn", "distance_Å": 8.26, "neighbours": 4, "spins": "opposed", "J_meV": -0.21}, {"pair": "Mn–Mn", "distance_Å": 8.52, "neighbours": 4, "spins": "half opposed", "J_meV": -0.23}]}, "structure": {"cell": {"a": 16.549, "b": 4.073, "c": 7.19, "beta": 91.89}, "sites": [["Ca", "2a", 0, 0, 0], ["Ca", "2a", 0.0644, 0, 0.4855], ["Ca", "2a", 0.2062, 0, 0.943], ["Ca", "2a", 0.387, 0, 0.6375], ["Ca", "2a", 0.8401, 0, 0.2471], ["Mn", "2a", 0.7167, 0, 0.5913], ["P", "2a", 0.2317, 0, 0.3942], ["P", "2a", 0.467, 0, 0.2864], ["P", "2a", 0.5892, 0, 0.7851], ["P", "2a", 0.8244, 0, 0.8499]], "relaxed_in": "r²SCAN", "starting_structure": "a calculated one from the Open Quantum Materials Database"}, "ground_state": {"method": "r²SCAN", "program": "dft", "energy_above_hull_meV_per_atom": 39, "magnetic_order": "antiferromagnetic"}, "notes_on_the_results": {"notes": ["In this calculation it is an insulator.", "All of one atom's couplings add up to: Mn +79.1 meV. In such a sum each counts as positive where it favours this order. The model fades them out between 7 and 14 Å, and each sum is of the faded ones, though the chief couplings are given whole. In the model, parallel spins lie 79 meV per spin above this order, with the structure held.", "This order isn't quite stable in the model, but cooling it in UppASD finds nothing that is lower by a thousandth of its energy.", "In one direction its order has next to no stiffness, since its layers or chains are hardly coupled or since couplings cancel, and a lone layer or chain of such spins never quite orders. So the Monte Carlo's figure is only an estimate: the temperature at which the order spreads across the finite sample that was simulated, or across one of its layers. Whether and where the real crystal orders would depend on its anisotropy and on quantum fluctuations, which are left out.", "The magnons are from linear spin-wave theory without anisotropy. The long waves' speed in the slowest direction couldn't be settled.", "The response is on a k-mesh of 36 points, with a smearing of 0.05 eV.", "For Cr, Mn, Fe and Ni, r²SCAN's couplings are usually too strong (judging by Alaei et al., arXiv:2504.15764). Classical spins order too low, which partly hides that in the temperature.", "The remaining notes are on the crystal's structure and ground state.", "Without a U, the gap in r²SCAN of a compound with moments on an open d shell can be several times too narrow."]}, "run_times": {"this_property": ["r²SCAN single point (20 atoms, 36 k-points, spin-polarised, light settings): 14 s on 16 vCPUs (AMD EPYC).", "r²SCAN single point with exchange couplings (20 atoms, 36 k-points, spin-polarised): 3.4 min on 16 vCPUs (Intel Xeon).", "UppASD, classical Heisenberg Monte Carlo temperature scan with the model's ground state and spin waves (2 spins and 44 couplings per cell, supercells of some thousands of spins): 2.7 min on 2 vCPUs (AMD EPYC).", "UppASD, classical Heisenberg Monte Carlo temperature scan with the model's ground state and spin waves, repeated with runs 16 times as long (2 spins and 44 couplings per cell, supercells of some thousands of spins): 17 min on 4 vCPUs (AMD EPYC).", "Together these used 2.2 vCPU-hours."]}}